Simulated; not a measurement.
{"what": "The passage of one Cs atom through monolayer 1T-PtSe₂ with two Se vacancies, one in each face and as close as they can be.", "series": ["Metals through monolayer 1T-PtSe₂ with two Se vacancies, one in each face and as close as they can be (the metal changes)", "Cs through openings in monolayer 1T-PtSe₂ (the opening changes)", "Cs through sheets with two chalcogen vacancies, one in each face and as close as they can be (the sheet changes)"], "method": "Plane-wave PAW DFT in our DFT code, with a smooth cutoff about 570 eV, Gaussian smearing of 0.01 eV, a dipole correction and a search for lower electronic states at each minimum and top. Structures, and every value that names no other method, are from r²SCAN+rVV10 on Γ alone, at its own lattice constant. The values of HSE06+rVV10, rev-vdW-DF2, RPBE are single points at those structures, and not their own minima or saddles. HSE06's rVV10 has our DFT code's own fitted damping. RPBE has no dispersion. Each value under energies includes the change that r²SCAN+rVV10 gave on a Γ-centred 3×3 k-mesh. The periodic cell is neutral, with one guest, and the sheet free-standing, with no substrate, metal film or field. Energies are static, with no zero-point or thermal terms, and with collinear spin and no spin–orbit coupling.", "search": "The learned potential PET-MAD-S 1.6 proposed the structures: it dropped the atom on up to ten spots of each face (or of one, where they're alike) and put it at 16 random places in the sheet, all within 3.4 Å of the defect's middle, and relaxed 15 ways through, of which 3 had their minima relaxed in DFT. The minima and tops given here were then relaxed in r²SCAN+rVV10, with every atom free and the cell fixed, the tops by a climbing elastic band. The atom was also dropped into the widest channel in r²SCAN+rVV10 itself. The path is the lowest over all those hops, which may be joined through copies by symmetry. Hops that looked far lower than the highest weren't climbed. No path was tried on which the atom stays behind in place of one of the sheet's, so a lower route may exist.", "lab_check": "The barriers are unchecked, as we found no measured one for a metal's passage through a known opening. Against related measurements, mostly on supported sheets or bulk crystals, r²SCAN+rVV10 missed two of our marks. Taking a top under the free atom's energy plus 0.3 eV as passable, it gave 4 of 5 reported outcomes (3 of them inferred with DFT's help), but not the only one that was blocked, Au at bilayer silica. For K on graphene it gave a binding 46% (0.46 eV) stronger, and a height just over 7% lower, than those on graphite, against marks of 25% and 7%. It met our marks on 6 bond lengths in graphene's holes (1.2% off on average; 4 are EXAFS fits of N-doped carbon powders) and on adatoms' sites and magnetism (5 of 6 right, but not Co's site).", "known_errors": "The search can miss a lower path or minimum. A second one, with other random starts and twice the effort, moved 5 of 58 random cases' barriers by over 0.1 eV: one down by 0.4 eV (53%), and four up by 8 to 14%. Another learned potential led DFT to a barrier over 0.1 eV lower in 2 of 27 (by 4 to 5%), and to such a deeper minimum in 1 of 28 (by 7% of its binding). Cells about twice as large moved 10 barriers by 0.05 eV on average (1.5% of their mean, but 45% of the smallest), and their binding energies by up to 7%, though the cases that depend most on the k-mesh weren't among them. In 4 cases VASP, on the same structures, differed by up to 0.02 eV in the barrier (at most 8%) and up to 0.13 eV in the binding energy (29% of that one).", "definitions": "A minimum counts if the guest has pulled none of the sheet's atoms from its place and lies within 4.2 Å of the defect's axis, or else only where no other was found. A landing is the lowest such one that an atom dropped from that side relaxed into, which can lie within the sheet, or at which the proposed paths stopped at over 1.8 Å from the middle on that side, if the way from there has the same top. A barrier is the path's top over that landing, so it leaves out the energy to get away again afterwards. The binding energy is the free atom's and the empty sheet's, less that of the deepest minimum that counts, which needn't lie on the path. A height is over the sheet's middle plane, as that lies about the atom. The solid metal is bcc Cs.", "empty_sheet": {"cell": "Pt16Se30", "unstrained_lattice_constant_A": 3.684, "faces_are_alike": true, "widest_straight_channel_radius_to_the_nuclei_A": 2.01, "cell_moment_muB": {"r²SCAN+rVV10": 0.0, "HSE06+rVV10": 0.0, "rev-vdW-DF2": 0.0, "RPBE": 0.0}, "highest_filled_and_lowest_empty_level_from_the_upper_vacuum_eV": {"r²SCAN+rVV10": [-5.62, -4.86], "HSE06+rVV10": [-5.77, -4.76]}, "about": "This is the lowest form that was found from starts near the plain cut. One whose atoms have hopped to other sites could be lower.", "largest_move_as_the_opening_relaxed_A": 0.13}, "free_atom_moment_muB": {"r²SCAN+rVV10": 1.0, "HSE06+rVV10": 1.0, "rev-vdW-DF2": 1.0, "RPBE": 1.0}, "energies": {"barrier_from_above_eV": {"r²SCAN+rVV10": 3.58, "HSE06+rVV10": 3.37, "rev-vdW-DF2": 3.55, "RPBE": 3.78}, "binding_energy_eV": {"r²SCAN+rVV10": 3.46, "HSE06+rVV10": 3.51, "rev-vdW-DF2": 3.04, "RPBE": 2.53}, "top_over_the_free_atom_eV": {"r²SCAN+rVV10": 0.12, "HSE06+rVV10": -0.14, "rev-vdW-DF2": 0.52, "RPBE": 1.25}, "deepest_minimum_over_the_solid_metal_eV": {"r²SCAN+rVV10": -2.69}, "top_over_the_solid_metal_eV": {"r²SCAN+rVV10": 0.9}, "deepest_minimum_over_an_adatom_on_the_perfect_sheet_eV": {"r²SCAN+rVV10": -1.24, "HSE06+rVV10": -1.37, "rev-vdW-DF2": -1.09, "RPBE": -0.98}, "top_over_an_adatom_on_the_perfect_sheet_eV": {"r²SCAN+rVV10": 2.34, "HSE06+rVV10": 2.0, "rev-vdW-DF2": 2.46, "RPBE": 2.8}}, "agreement": {"barrier_from_above": "The 4 functionals span 0.41 eV (11% of r²SCAN+rVV10's value), and agree on the sign.", "binding_energy": "The 4 functionals span 0.98 eV (28% of r²SCAN+rVV10's value), and agree on the sign.", "top_over_the_free_atom": "The 4 functionals span 1.39 eV (1158% of r²SCAN+rVV10's value), and differ in sign."}, "rates": {"about": "log₁₀ of the passages a second of an atom at the upper landing, by Arrhenius's law with an assumed, and not calculated, attempt frequency of 10¹³ per second. It leaves out getting away on the far side, and the atom's leaving by easier ways.", "at_100_C": {"r²SCAN+rVV10": -35.4, "HSE06+rVV10": -32.5, "rev-vdW-DF2": -34.9, "RPBE": -38.1, "spread_in_decades": 5.5}, "at_400_C": {"r²SCAN+rVV10": -13.8, "HSE06+rVV10": -12.2, "rev-vdW-DF2": -13.6, "RPBE": -15.3, "spread_in_decades": 3.1}}, "landing_from_above": {"height_A": 3.15, "nearest_neighbours_A": {"Pt": [3.73, 3.74, 3.82]}, "guest_hirshfeld_moment_muB": 0.01, "guest_bader_charge_e": 0.86, "largest_move_of_a_sheet_atom_A": 0.09, "cell_moment_muB": {"r²SCAN+rVV10": 1.0, "HSE06+rVV10": 1.0, "rev-vdW-DF2": 1.0, "RPBE": 1.0}, "highest_filled_and_lowest_empty_level_from_the_upper_vacuum_eV": {"r²SCAN+rVV10": [-4.27, -3.77], "HSE06+rVV10": [-4.66, -3.65]}}, "top_of_the_path": {"height_A": 0.43, "nearest_neighbours_A": {"Pt": [3.04, 3.08, 3.19, 3.78], "Se": [3.62, 3.64, 3.79]}, "guest_hirshfeld_moment_muB": 0.02, "guest_bader_charge_e": 0.79, "sheet_bonds_opened": ["Pt–Se from 2.47 to 4.51 Å", "Pt–Se from 2.47 to 4.58 Å"], "sheet_bonds_made": ["Pt–Pt from 3.70 to 2.68 Å"], "largest_move_of_a_sheet_atom_A": 1.96, "cell_moment_muB": {"r²SCAN+rVV10": 1.0, "HSE06+rVV10": 1.0, "rev-vdW-DF2": 1.0, "RPBE": 1.0}, "highest_filled_and_lowest_empty_level_from_the_upper_vacuum_eV": {"r²SCAN+rVV10": [-5.15, -4.83], "HSE06+rVV10": [-5.4, -4.69]}, "energy_of_bending_the_sheet_alone_eV": 3.95}, "path": {"about": "From above to below, in r²SCAN+rVV10, without the finer mesh. Energies count from the landing from above, and the images' include the smearing's entropy.", "steps": [{"minimum_eV": 0.0, "height_A": 3.15, "nearest_neighbours_A": {"Pt": [3.73, 3.74, 3.82]}}, {"hop": "climbed", "top_eV": 3.79, "images_height_A": [3.15, 2.93, 2.55, 1.74, 0.43, -1.07, -2.29, -2.82, -3.15], "images_eV": [0.0, 0.86, 2.51, 3.37, 3.79, 3.32, 2.7, 1.55, 0.0], "images_cell_moment_muB": [1.0, 1.0, 1.0, 1.0, 1.0, 1.0, 1.0, 1.0, 1.0]}, {"minimum_eV": 0.0, "height_A": -3.15, "nearest_neighbours_A": {"Pt": [3.73, 3.74, 3.82]}}], "crosses_this_far_from_the_axis_A": 0.4, "higher_paths_tops_eV": [3.81, 4.25]}, "structures": {"about": "Cartesian positions in Å, from r²SCAN+rVV10, of the guest and of 24 of the sheet's atoms about its way.", "cell": [[14.737, 0.0, 0.0], [-7.368, 12.763, 0.0], [0.0, 0.0, 17.0]], "empty": ["Pt -0.85 1.48 0.00", "Pt -2.74 4.75 0.00", "Se -0.89 3.64 1.27", "Se -2.71 2.59 -1.27", "Pt 2.74 -4.75 0.00", "Pt 0.85 -1.48 0.00", "Se 2.71 -2.59 1.27", "Se 0.89 -3.64 -1.27", "Pt 2.72 1.57 -0.09", "Se 4.52 0.53 1.29", "Se 2.66 -0.51 -1.37", "Pt 0.90 4.73 -0.05", "Se 2.72 3.66 1.29", "Se 0.89 2.56 -1.37", "Pt 4.55 -1.58 -0.05", "Se 4.64 2.68 -1.32", "Se -4.64 -2.68 1.32", "Pt -4.55 1.58 0.05", "Se -2.66 0.51 1.37", "Se -4.52 -0.53 -1.29", "Pt -0.90 -4.73 0.05", "Pt -2.72 -1.57 0.09", "Se -0.89 -2.56 1.37", "Se -2.72 -3.66 -1.29"], "landing_from_above": ["Cs 0.92 0.54 3.11", "Pt -0.84 1.51 -0.04", "Pt -2.75 4.75 0.01", "Se -0.88 3.69 1.30", "Se -2.77 2.63 -1.31", "Pt 2.74 -4.76 0.01", "Pt 0.88 -1.48 -0.04", "Se 2.75 -2.61 1.30", "Se 0.89 -3.72 -1.31", "Pt 2.70 1.56 -0.12", "Se 4.51 0.52 1.29", "Se 2.68 -0.53 -1.39", "Pt 0.91 4.75 -0.05", "Se 2.70 3.65 1.29", "Se 0.88 2.59 -1.39", "Pt 4.57 -1.59 -0.05", "Se 4.65 2.69 -1.32", "Se -4.65 -2.68 1.33", "Pt -4.56 1.59 0.06", "Se -2.64 0.53 1.33", "Se -4.54 -0.52 -1.29", "Pt -0.91 -4.75 0.06", "Pt -2.73 -1.58 0.07", "Se -0.87 -2.55 1.33", "Se -2.72 -3.67 -1.29"], "top_of_the_path": ["Cs 0.38 0.23 0.51", "Pt -2.14 1.87 0.90", "Pt -2.75 4.88 -0.12", "Se -0.85 3.87 1.24", "Se -2.69 2.66 -1.30", "Pt 2.83 -4.76 0.04", "Pt 0.91 -2.61 1.60", "Se 3.27 -2.75 1.53", "Se 0.87 -3.35 -0.66", "Pt 3.02 1.70 -0.54", "Se 4.62 0.60 1.04", "Se 3.12 -0.41 -1.77", "Pt 0.96 4.75 -0.28", "Se 2.79 3.65 1.00", "Se 1.29 2.84 -1.86", "Pt 4.69 -1.56 -0.19", "Se 4.82 2.81 -1.69", "Se -4.92 -2.84 1.48", "Pt -4.63 1.66 -0.06", "Se -3.23 0.17 2.04", "Se -4.41 -0.57 -1.19", "Pt -0.98 -4.80 0.18", "Pt -2.88 -1.68 0.43", "Se -1.42 -3.00 1.93", "Se -2.71 -3.59 -1.14"]}, "run_times": ["relaxation with r²SCAN+rVV10 in our DFT code (3 atoms): 9 s on 8 vCPUs (AMD EPYC).", "starting structures, relaxed by the learned potential PET-MAD-S 1.6 (46 atoms): 24 s on 4 vCPUs (AMD EPYC).", "r²SCAN+rVV10 relaxations in our DFT code, with searches for lower electronic states, 20 runs (46 to 47 atoms): 107 to 477 s each on 16 vCPUs (AMD EPYC, Intel Xeon).", "a search for resting places and paths, by the learned potential PET-MAD-S 1.6 (47 atoms): 1,184 s on 8 vCPUs (AMD EPYC).", "r²SCAN+rVV10 climbing elastic band in our DFT code, with a search for lower electronic states at its top, 3 runs (47 atoms): 1,119 to 3,118 s each on 16 vCPUs (AMD EPYC, AMD EPYC 9755, Intel Xeon).", "single points in our DFT code, with searches for lower electronic states, by r²SCAN+rVV10, rev-vdW-DF2, RPBE, 4 runs (1 to 47 atoms): 45 to 1,681 s each on 16 vCPUs (AMD EPYC, AMD EPYC 9755).", "HSE06+rVV10 single point in our DFT code, started from r²SCAN+rVV10's, with searches for lower electronic states, 3 runs (1 to 47 atoms): 14 to 48 s each on one H100.", "single points in our DFT code, with searches for lower electronic states, by r²SCAN+rVV10 (46 atoms): 377 s on 16 vCPUs (Intel Xeon).", "HSE06+rVV10 single point in our DFT code, started from r²SCAN+rVV10's, with searches for lower electronic states (46 atoms): 36 s on one H200.", "r²SCAN+rVV10 relaxation of the solid metal in our DFT code (1 atoms): 14 s on 8 vCPUs (AMD EPYC)."]}